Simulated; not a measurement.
{"formula": "Pd4CuSb2", "space_group": "P4/mmm", "property": "Bader charges", "method": {"name": "r²SCAN, with Bader's analysis of the density", "program": "our DFT code", "known_error": "In our tests on over 100 crystals, our DFT code's and VASP's mean charges of an element differed by 0.01 e in the median, and by about 0.3 e at most, in perchlorates, where our DFT code's match a calculation with all the electrons."}, "notes": ["Sites are numbered by element in the order of the structure's list, and are given only where an element's atoms differ by 0.05 e or more.", "A Bader charge is not an oxidation state: in a salt it's usually smaller, and in an alloy it also counts how the atoms share the space.", "Our own script averages the atoms' charges, and gives any maximum of the density on a bond between two like atoms of a non-metal or metalloid to those atoms.", "Electrons between the atoms, as in an electride, count as an atom's unless the density has a maximum there.", "The values leave out spin–orbit coupling."], "structure": {"cell": {"a": 4.439, "c": 6.167}, "sites": [["Pd", "4i", 0, 0.5, 0.2486], ["Cu", "1a", 0, 0, 0], ["Sb", "1b", 0, 0, 0.5], ["Sb", "1c", 0.5, 0.5, 0]], "relaxed_in": "r²SCAN", "starting_structure": "a calculated one from the Alexandria database"}, "values": {"mean_charges_e": {"Pd": -0.31, "Cu": 0.26, "Sb": 0.5}, "charges_of_unlike_sites_e": {"Sb1": 0.43, "Sb2": 0.57}, "mean_basin_volumes_Å3": {"Pd": 18.2, "Cu": 11.5, "Sb": 18.6}}, "ground_state": {"method": "r²SCAN", "program": "our DFT code", "energy_above_hull_meV_per_atom": 59, "magnetic_order": "none"}, "run_times": {"this_property": ["Our DFT code, r²SCAN single point with Bader charges (7 atoms, 720 k-points): 19 s on 4 vCPUs (AMD EPYC)."]}}